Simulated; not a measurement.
{"formula": "Ba4GeSb", "space_group": "Pnma", "property": "orbital make-up of the electronic states", "method": {"name": "r²SCAN, with Löwdin's projections of the states", "program": "our DFT code", "known_error": "In our tests on 61 crystals, our DFT code and VASP agreed within 0.05 eV on a centre and 1 point on a share nine times in ten, but another choice of orbitals often changes a share by 10 to 60% of itself, and typically moves a centre by 0.1 eV, or by 0.3 for an early metal's d and 0.7 for a metal's p."}, "notes": ["Our DFT code projects the states on free atoms' orbitals, made orthogonal by Löwdin's method, and our own script averages over energy, so counts and shares are approximate.", "A shell's centre is the mean energy of the middle 80% of its filled states, over all its element's atoms, and its marks are the means around their 10% and 90% points. Its count includes its share of the bonds, so a formally empty shell has one too.", "Energies are from the Fermi level, and states are counted down to −17 eV. A shell may have gaps between its marks, so its centre is a mean and needn't be a level. Weight in a distant band can pull a mark far out, and the centre too.", "Densities of states are of both spins, and are converged to about 5%, except beside narrow peaks and in dips. Those at the Fermi level are averaged over about 0.1 eV, so beside a steep edge they take in its tail.", "The rest of the states lies in shells that aren't named, such as most elements' outer s, or in no orbital, as between the atoms. Most metals' empty p shells aren't projected on, so their neighbours' counts and shares take in part of that weight.", "The empty d shell of Ba is projected on for the shares, and not for the counts.", "The d shell of Ba is wide enough to take in part of the neighbours' states, so its weight at the Fermi level can be too high.", "These states are calculated without spin–orbit coupling, which would split Ba 5p and Sb 5p."], "caution": "The crystal's structure or ground state is in some doubt; see the notes after the results.", "values": {"filled_shells": {"Ba 5p": {"electrons_per_atom": 6.0, "centre_eV": -14.62, "lower_mark_eV": -15.0, "upper_mark_eV": -14.2}, "Ge 4s": {"electrons_per_atom": 1.8, "centre_eV": -7.49, "lower_mark_eV": -7.6, "upper_mark_eV": -7.4}, "Ge 4p": {"electrons_per_atom": 4.3, "centre_eV": -1.31, "lower_mark_eV": -2.3, "upper_mark_eV": -0.9}, "Sb 5s": {"electrons_per_atom": 1.8, "centre_eV": -9.01, "lower_mark_eV": -9.1, "upper_mark_eV": -8.9}, "Sb 5p": {"electrons_per_atom": 4.9, "centre_eV": -2.26, "lower_mark_eV": -2.8, "upper_mark_eV": -1.6}}, "states_at_the_fermi_level_per_eV_per_atom": 0.13, "mean_states_per_eV_per_atom_in_ranges_from_the_fermi_level": {"−1.5 to 0 eV": 0.6, "−0.3 to 0 eV": 0.26, "0 to 0.3 eV": 0.28, "0 to 1.5 eV": 1.04}, "shares_at_the_fermi_level_percent": {"Ba 5d": 71, "Ge 4p": 12, "Sb 5p": 3, "Sb 5s": 1, "Ge 4s": 1, "the rest": 12}, "states_at_the_fermi_level_per_eV_per_atom_of_its_element": {"Ba 5d": 0.14, "Ge 4s": 0.004, "Ge 4p": 0.094, "Sb 5s": 0.005, "Sb 5p": 0.02}}, "structure": {"cell": {"a": 9.365, "b": 5.262, "c": 20.101}, "sites": [["Ba", "4c", 0.0247, 0.25, 0.2105], ["Ba", "4c", 0.0305, 0.25, 0.9384], ["Ba", "4c", 0.1324, 0.25, 0.6479], ["Ba", "4c", 0.1444, 0.25, 0.4392], ["Ge", "4c", 0.2582, 0.25, 0.0634], ["Sb", "4c", 0.2735, 0.25, 0.806]], "relaxed_in": "r²SCAN", "starting_structure": "a calculated one from the Alexandria database"}, "ground_state": {"method": "r²SCAN", "program": "our DFT code", "energy_above_hull_meV_per_atom": 40, "magnetic_order": "antiferromagnetic"}, "notes_on_the_results": {"notes": ["Within 1.5 eV of the Fermi level the density of states, per eV and atom and averaged over about 0.1 eV, is highest (1.87) at +0.70 eV. It stays above half of that from +0.33 to +1.08 eV. Within 1.5 eV of the Fermi level it is lowest (0.099) at −0.70 eV.", "The remaining notes are on the crystal's structure and ground state.", "Only some starts reach its moments, and DFT often gives such a metal moments that the real one lacks, so this one's may not be real."]}, "run_times": {"this_property": ["Our DFT code, r²SCAN single point with density of states, 2 runs (48 atoms, 48 k-points, 196-point k-mesh for the density of states, spin-polarised): 40 to 53 min each on 16 vCPUs (Intel Xeon).", "Of these, the runs added for the analysis of the shells (methods run: r²SCAN) used 11 vCPU-hours.", "Of these, the runs added for the analysis of the Fermi level (methods run: r²SCAN) used 14 vCPU-hours.", "A calculation may also rest on runs that weren't added for it."]}}